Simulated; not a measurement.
{"subject": "Diffusion of one H adatom on bare wurtzite ZnO(10-10)", "series": ["Adatoms on bare wurtzite ZnO(10-10), in which the adatom changes", "H adatoms on bare faces of compounds and semiconductors, in which the substrate changes"], "substrate": "The cell has Zn₆₄O₆₄ and one adatom, in 12.90 × 10.39 Å at 90°, and is 24.8 Å high. The slab was cut from the bulk crystal, with 4 bilayers, of which the lowest 2 are held. Its back is bare. Its lattice constants are r²SCAN+rVV10's. The clean slab was relaxed in each semilocal method, also from one random shake, which found nothing lower by over 0.02 eV.", "method": {"r²SCAN+rVV10": "Plane-wave PAW in the DFT code, with a cutoff of 570 eV (the middle of a smooth one), 2 × 2 k-points shifted off Γ, Gaussian smearing of 0.01 eV extrapolated to zero, and a dipole correction. Spin is collinear, with a free moment. Each site and saddle is converged to 0.03 eV/Å on DFT's own forces, and each saddle's DFT curvature along its path is negative or nearly zero, unless a doubt says otherwise. Forces had an SCF tolerance of 1e-6 eV an atom, which is looser than the default. Each energy had the default, and the program's search for lower electronic states.", "rev-vdW-DF2": "Converged in the same way in the same cell, with a cutoff of 510 eV. Its points began at r²SCAN+rVV10's, and it had no search of its own for other sites or paths.", "PBEsol": "Converged in the same way in the same cell, with a cutoff of 510 eV. Its points began at r²SCAN+rVV10's, and it had no search of its own for other sites or paths.", "HSE06+D3(BJ)": "Single points on r²SCAN+rVV10's structures, at 510 eV, with the search for lower electronic states. D3 has its published weights, under which its coefficients can jump along a path, so the barriers are HSE06's without it. Only each route's highest saddle was repeated.", "search": "The learned potential PET-MAD-S v1.6.0, corrected to this case's 49 r²SCAN+rVV10 points, proposed the structures. From 18 unlike places it found 6 sites and traced 8 paths between sites. Exchange with the surface's atoms isn't covered. Every energy here is DFT's, but which sites a saddle joins, and the stability of each point in other directions, rest on that corrected potential. Its last rounds also let routes stop at minima beneath the surface that lie above the lowest site, and those then count among its sites.", "left_out": "The energies have no zero-point or thermal part, and no spin–orbit coupling. The cell is neutral, and the surface has no defects but those named."}, "known_errors": ["Against 87 measured barriers on flat faces, mostly of metals, r²SCAN+rVV10's median error is 26% (0.08 eV), more often too high than too low, which misses our mark of 20%. Between cases that share an adatom or a substrate and differ by over 0.1 eV, it has the right order in 169 of 186 pairs, with a mean error of 47% of the mean difference. The measurements have errors too, and those of different laboratories sometimes differ severalfold. Only 9 of them aren't on metals (Ge(001), Si(001), TiO2(110), graphene), and there the median error is 31% (0.09 eV), or 26% in PBEsol.", "Against 26 measured adsorption energies of metal atoms, nearly all on metals, r²SCAN+rVV10's median error is 26% (0.53 eV; always guessing the measured median gives 15%), and it binds too strongly in 21. That misses our mark of 10%.", "A harder search from other starts, begun on another potential, was made for 19 random cases of this sort (4 slower ones, on the less symmetric faces above all, had not ended, and may do worse). It changed 1 of 18 barriers by over 0.03 eV (+0.12 eV), and 3 more had a value in only one of the searches. Rearranged structures are only met by chance, and it met one over 0.1 eV below the usual search's lowest in 4 of those cases. In one its lowest site was 0.1 eV (3%) lower.", "Thicker or wider slabs of this sort weren't tried with an adatom."], "meanings": "An adsorption energy is from the clean slab and the free atom, and is negative where the atom binds. A barrier for hopping is the highest saddle on the lowest route that was found from the adatom's lowest site to a copy of it, less that site's energy. A structure counts as rearranged, and not as a site, if an atom of the slab has left its place, or if the adatom lies over 2 Å below where it would touch the slab from above (by covalent radii).", "doubts": ["Some of these results are doubtful; see the notes after them."], "energies_eV": {"barrier for hopping, in the easiest direction": {"r²SCAN+rVV10": 1.06, "rev-vdW-DF2": 1.058, "PBEsol": 0.981, "HSE06": 1.136}, "barrier for hopping, in any other direction": {"r²SCAN+rVV10": 1.746, "rev-vdW-DF2": 1.925, "PBEsol": 1.996, "HSE06": 1.732}, "adsorption energy": {"r²SCAN+rVV10": -2.351, "rev-vdW-DF2": -2.607, "PBEsol": -2.62, "HSE06+D3(BJ)": -2.153}}, "agreement_between_methods": ["The barrier for hopping spans 0.155 eV among these 4 methods, or 15% of their mean size.", "The adsorption energy spans 0.467 eV among these 4 methods, or 19% of their mean size.", "They agree on the sign of each energy that more than one of them gives."], "rates_per_second": {"about": "At 25, 100, 250 and 400 °C, for crossing one copy of that saddle from the site that its barrier counts from, by transition-state theory with no tunnelling or recrossing. Every method takes r²SCAN+rVV10's prefactors, which treat the adatom alone, on a held slab, as a quantum harmonic oscillator. The prefactors haven't been checked against measurements, and an error of 0.1 eV in a barrier changes a rate 49-fold at 25 °C and 5.6-fold at 400 °C.", "hopping, in the easiest direction": {"prefactor": "2.3e13, 2.1e13, 1.8e13, 1.7e13 (from vibrations of 18.4, 21.7 and 109.6 THz at the site, and 30.0 and 102.3 THz across the saddle)", "r²SCAN+rVV10": "2.8e-5, 1.0e-1, 1.1e3, 2.0e5", "rev-vdW-DF2": "3.0e-5, 1.1e-1, 1.2e3, 2.0e5", "PBEsol": "6.1e-4, 1.2e0, 6.4e3, 7.7e5", "HSE06": "1.5e-6, 9.4e-3, 2.1e2, 5.3e4", "fastest_over_slowest": "4.2e2, 1.2e2, 31, 14"}, "hopping, in any other direction": {"prefactor": "2.5e16, 6.1e15, 1.3e15, 6.1e14 (from vibrations of 18.4, 21.7 and 109.6 THz at the site, and 10.5 and 37.7 THz across the saddle)", "r²SCAN+rVV10": "7.6e-14, 1.6e-8, 2.0e-2, 5.2e1", "rev-vdW-DF2": "7.1e-17, 6.1e-11, 3.8e-4, 2.4e0", "PBEsol": "4.5e-18, 6.7e-12, 7.9e-5, 6.9e-1", "HSE06": "1.3e-13, 2.5e-8, 2.8e-2, 6.6e1", "fastest_over_slowest": "2.9e4, 3.7e3, 3.5e2, 95"}}, "routes_in_r²SCAN+rVV10": {"barrier for hopping, in the easiest direction": "The route runs along [1-210]. On the corrected potential the route has 3 moves, of 2.4, 3.2 and 2.4 Å, and advances by (-3.2, 0.0) Å.", "barrier for hopping, in any other direction": "The route runs across [1-210]. On the corrected potential the route has 2 moves, of 2.9 and 2.4 Å, and advances by (0.0, 5.2) Å."}, "sites_and_saddles_in_r²SCAN+rVV10": {"lowest site": {"nearest_neighbours_A": "1 O at 0.97", "height_over_the_clean_slab's_outermost_atom_A": 0.95, "most_displaced_atom_of_the_slab": "Zn, by 0.18 Å", "adatom's_Bader_charge_e": 0.58, "adatom's_Hirshfeld_moment_muB": 0.01, "cell's_moment_muB": 0.99, "highest_filled_and_lowest_empty_level_at_the_sampled_k_points_from_the_vacuum_eV": {"HSE06+D3(BJ)": [-3.51, -3.37]}, "atoms_around_the_adatom_A": "H 0.00 0.00 0.00; O 0.00 -0.22 -0.94; Zn 0.00 -2.16 -1.34; Zn 1.72 0.49 -1.88; Zn -1.72 0.49 -1.88; O 3.20 -0.13 -0.88; O -3.20 -0.13 -0.88; O 1.58 2.43 -1.88; O -1.59 2.43 -1.88; Zn 0.00 3.35 -1.31; O 1.67 -2.74 -1.91; O -1.67 -2.74 -1.91; Zn 3.28 -1.94 -1.25; Zn -3.28 -1.94 -1.25; O 1.60 -0.19 -3.71; O -1.60 -0.19 -3.71"}, "saddle of the hop in the easiest direction": {"energy_over_the_lowest_site_eV": 1.06, "nearest_neighbours_A": "1 O at 0.97", "height_over_the_clean_slab's_outermost_atom_A": -0.67, "most_displaced_atom_of_the_slab": "Zn, by 0.39 Å", "adatom's_Bader_charge_e": 0.54, "adatom's_Hirshfeld_moment_muB": 0.0, "cell's_moment_muB": 0.98, "highest_filled_and_lowest_empty_level_at_the_sampled_k_points_from_the_vacuum_eV": {"HSE06+D3(BJ)": [-3.85, -3.71]}, "adatom's_rough_share_of_the_motion_along_the_path": 0.84, "atoms_around_the_adatom_A": "H 0.00 0.00 0.00; O 0.03 -0.74 0.63; Zn -1.96 -0.31 -0.26; Zn 1.98 -0.31 -0.25; O -1.59 1.60 -0.27; O 1.63 1.61 -0.27; Zn 0.02 2.48 0.33; Zn 0.01 -2.60 0.15; O -1.60 -0.98 -2.07; O 1.64 -0.98 -2.07; Zn 0.02 -0.36 -3.02; O 0.02 1.61 -3.06; O -3.29 -1.02 0.81; Zn -1.60 2.28 -2.21; Zn 1.63 2.28 -2.21; O 3.32 -1.02 0.81; O -1.59 -3.50 -0.27; O 1.62 -3.50 -0.27; Zn -1.62 -2.95 -2.23; Zn 1.66 -2.95 -2.23; Zn -3.20 2.50 0.35; Zn 3.24 2.50 0.35"}, "saddle of the hop in another direction": {"energy_over_the_lowest_site_eV": 1.746, "nearest_neighbours_A": "1 O at 1.67, 1 Zn at 1.67", "height_over_the_clean_slab's_outermost_atom_A": 1.26, "most_displaced_atom_of_the_slab": "Zn, by 0.26 Å", "adatom's_Bader_charge_e": -0.06, "adatom's_Hirshfeld_moment_muB": 0.32, "cell's_moment_muB": 1.0, "highest_filled_and_lowest_empty_level_at_the_sampled_k_points_from_the_vacuum_eV": {"r²SCAN+rVV10": [-5.72, -4.39], "HSE06+D3(BJ)": [-6.23, -3.93]}, "adatom's_rough_share_of_the_motion_along_the_path": 0.73, "atoms_around_the_adatom_A": "H 0.00 0.00 0.00; O 0.00 1.01 -1.33; Zn 0.00 -0.96 -1.37; Zn 1.66 1.55 -2.11; Zn -1.67 1.55 -2.11; O 1.59 -1.66 -2.21; O -1.59 -1.66 -2.21; O 3.23 0.94 -1.24; O -3.24 0.94 -1.24; Zn 3.21 -0.88 -1.59; Zn -3.21 -0.88 -1.59"}, "other site 1": {"energy_over_the_lowest_site_eV": 0.684, "nearest_neighbours_A": "1 O at 0.98", "height_over_the_clean_slab's_outermost_atom_A": -1.42, "most_displaced_atom_of_the_slab": "O, by 0.49 Å", "adatom's_Bader_charge_e": 0.56, "adatom's_Hirshfeld_moment_muB": 0.0, "cell's_moment_muB": 0.99, "atoms_around_the_adatom_A": "H 0.00 0.00 0.00; O 0.00 0.13 0.97; O 1.61 0.33 -1.33; O -1.61 0.33 -1.33; Zn 1.79 1.04 0.56; Zn -1.79 1.04 0.56; Zn 0.00 -1.89 1.13; Zn 0.00 0.95 -2.30; Zn 1.64 -1.65 -1.46; Zn -1.64 -1.65 -1.46; O 1.70 -2.28 0.47; O -1.70 -2.28 0.47; O 0.00 -2.28 -2.30; O 1.59 2.96 0.51; O -1.59 2.96 0.51; O 3.25 0.36 1.52; O -3.25 0.36 1.52; O 0.00 2.91 -2.32; Zn 3.28 -1.45 1.14; Zn -3.28 -1.45 1.14; Zn 0.00 3.88 1.09; Zn 3.24 0.92 -2.27; Zn -3.25 0.92 -2.27; O 0.00 0.29 -4.14; Zn 1.62 3.55 -1.45; Zn -1.62 3.55 -1.45"}}, "clean_surface": {"band_edges_on_a_Γ_centred_2x2_mesh_from_the_vacuum_eV": {"r²SCAN+rVV10": [-5.91, -4.65], "HSE06+D3(BJ)": [-6.7, -4.17]}, "the_same_at_the_k_points_of_the_adatom's_runs,_which_can_miss_the_edges": {"r²SCAN+rVV10": [-6.07, -4.2], "HSE06+D3(BJ)": [-6.86, -3.74]}}, "free_atom": {"moment_muB": {"r²SCAN+rVV10": 1.0, "rev-vdW-DF2": 1.0, "PBEsol": 1.0, "HSE06+D3(BJ)": 1.0}}, "notes_on_the_results": {"doubts": ["In r²SCAN+rVV10 the lowest site, saddle of the hop in the easiest direction and other site 1 have partly filled or nearly touching levels, so the energy and moment there may depend on the cell and the k-mesh, and no polaron was sought.", "For the lowest site and saddle of the hop in the easiest direction, the program warned in HSE06+D3(BJ) that the gap may close between the k-points."]}, "run_times": ["r²SCAN+rVV10 relaxation of a clean slab (128 atoms): 177 s on 16 vCPUs (AMD EPYC).", "search for sites and paths on the learned potential PET-MAD-S v1.6.0 (129 atoms): 189 s on 16 vCPUs (Intel Xeon).", "r²SCAN+rVV10 single points that steer the search in the DFT code, 16 runs (129 atoms): 10 to 21 s each on one H100.", "search for sites and paths on the learned potential PET-MAD-S v1.6.0, corrected to the DFT points so far, 6 runs (129 atoms): 237 to 359 s each on 16 vCPUs (AMD EPYC, Intel Xeon).", "r²SCAN+rVV10 points that settle a minimum, and its search for lower states, in the DFT code, 2 runs (129 atoms): 34 to 42 s each on one H100.", "r²SCAN+rVV10 points that settle a saddle, and its search for lower states, in the DFT code, 5 runs (129 atoms): 45 to 79 s each on one H100.", "r²SCAN+rVV10 single point of a clean slab, with the search for lower states, in the DFT code (128 atoms): 124 s on 16 vCPUs (AMD EPYC).", "r²SCAN+rVV10 states of a free atom in the DFT code (1 atoms): 39 s on 8 vCPUs (AMD EPYC).", "r²SCAN+rVV10 single point of a clean slab, for its band edges, in the DFT code (128 atoms): 7 s on one H200.", "r²SCAN+rVV10 single points for the adatom's vibrations in the DFT code, 3 runs (129 atoms): 31 s each on one H100.", "rev-vdW-DF2 relaxation of a clean slab, 2 runs (128 atoms): 33 to 136 s each on 16 vCPUs (AMD EPYC).", "rev-vdW-DF2 single point of a clean slab, with the search for lower states, in the DFT code (128 atoms): 88 s on 16 vCPUs (AMD EPYC).", "rev-vdW-DF2 states of a free atom in the DFT code (1 atoms): 23 s on 8 vCPUs (AMD EPYC).", "rev-vdW-DF2 points that settle a minimum, and its search for lower states, in the DFT code (129 atoms): 37 s on one H100.", "rev-vdW-DF2 points that settle a saddle, and its search for lower states, in the DFT code, 4 runs (129 atoms): 55 to 83 s each on one H100.", "PBEsol relaxation of a clean slab, 2 runs (128 atoms): 18 to 107 s each on 16 vCPUs (AMD EPYC).", "PBEsol single point of a clean slab, with the search for lower states, in the DFT code (128 atoms): 101 s on 16 vCPUs (AMD EPYC).", "PBEsol states of a free atom in the DFT code (1 atoms): 8 s on 8 vCPUs (AMD EPYC).", "PBEsol points that settle a minimum, and its search for lower states, in the DFT code (129 atoms): 31 s on one H100.", "PBEsol points that settle a saddle, and its search for lower states, in the DFT code, 4 runs (129 atoms): 38 to 82 s each on one H100.", "HSE06+D3(BJ) single point of a clean slab, with the search for lower states, in the DFT code (128 atoms): 51 s on one H200.", "HSE06+D3(BJ) states of a free atom in the DFT code (1 atoms): 17 s on 8 vCPUs (AMD EPYC).", "HSE06+D3(BJ) single point of a clean slab, for its band edges, in the DFT code (128 atoms): 11 s on one H200.", "HSE06+D3(BJ) single points, with the search for lower states, in the DFT code (129 atoms): 168 s on one H100."]}